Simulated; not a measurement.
{"formula": "PbSe", "space_group": "Fm-3m", "property": "the elastic constants, and the bulk, shear and Young's moduli", "method": {"name": "small strains, starting from the crystal as relaxed in vdW-DF-cx", "program": "VASP 6.6.1", "run_in": "vdW-DF-cx", "as_run": ["VASP strained the relaxed crystal, in vdW-DF-cx."], "in_general": "The cell is strained slightly along each independent direction, its atoms are relaxed, and the elastic constants are read from the stresses, in the ground state's own method and magnetic order. The moduli are Hill's means for a dense polycrystal at 0 K. They say how a perfect crystal gives at first, and nothing of when it yields or breaks. Our DFT code, VASP or ABINIT gives the forces and stresses, and our own scripts fit the constants to them. Outside our DFT code they also relax the atoms, and they correct VASP's stress for its cutoff."}, "notes": ["VASP strained the relaxed crystal, in vdW-DF-cx."], "caution": "Some of these results are doubtful; see the notes after them.", "structure": {"cell": {"a": 6.115}, "sites": [["Pb", "4a", 0, 0, 0], ["Se", "4b", 0.5, 0.5, 0.5]], "relaxed_in": "vdW-DF-cx", "starting_structure": "a measured one from the Crystallography Open Database"}, "values": {"bulk_modulus_in_GPa": 54, "shear_modulus_in_GPa": 30, "Young's_modulus_in_GPa": 76}, "notes_on_the_results": {"notes": ["Elastic constants in GPa (atoms relaxed under strains of about 1%): C₁₁ = 142, C₁₂ = 10.3, C₄₄ = 16.4.", "A polycrystal, by Hill's mean: bulk modulus 54.2 GPa, shear modulus 29.8 GPa, Young's modulus 75.6 GPa, Poisson's ratio 0.27. The crystal is so anisotropic that the mean is only a rough guide, since Reuss's and Voigt's bounds put the shear modulus between 23.5 and 36.2 GPa."]}, "run_times": {"this_calculation": ["The learned potential PET-OMat, finite-difference Hessian to precondition DFT's relaxation, 2 runs (2 atoms): 1 s each on 4 vCPUs (AMD EPYC).", "VASP, vdW-DF-cx relaxation in a fixed cell for the elastic constants, 2 runs (2 atoms, 1,024 k-points, 1 step): 36 to 37 s each on 16 vCPUs (AMD EPYC).", "Together these used 20 vCPU-minutes."]}}